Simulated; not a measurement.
{"formula": "NaAg2GaF6", "space_group": "P2_1/c", "property": "refractive index and optical absorption", "method": {"name": "r²SCAN by independent particles, moved to HSE06's gap, without excitons, local fields, phonons or spin–orbit coupling", "program": "dft", "known_error": "In our tests on 54 crystals with direct gaps over 1.2 eV, it missed the refractive index measured below the gap by 3% on average, while Abbe numbers were about a quarter too high, and absorption near the edge was often only half the measured."}, "notes": ["The onsets rest on HSE06's gap, which is too narrow in such halides, and leave out excitons, which lower a real edge and so take back part of that error. In our tests on five, that gap lay from 1.5 eV under the measured edge of absorption to 0.3 above it.", "The remaining notes are on the crystal's structure and ground state.", "r²SCAN puts Cu's and Ag's filled d levels too high, so such a compound's gap is typically 1 to 2 eV too narrow, and can close."], "caution": "Some of these results are doubtful; see the notes after them.", "values": {"refractive_index_at_long_wavelengths": 1.56, "electronic_permittivity": 2.43, "refractive_index_at_589_nm": 1.57, "birefringence_at_long_wavelengths": 0.002, "birefringence_at_589_nm": 0.003, "abbe_number": 62, "onset_of_direct_absorption_at_1_per_μm_eV": 4.81, "onset_above_band_gap_eV": 0.7, "onset_of_direct_absorption_at_10_per_μm_eV": 7.13, "direct_absorption_at_589_nm_per_μm": 0, "efficiency_of_an_ideal_solar_cell_0.5_μm_thick_by_direct_absorption_percent": 0.0}, "structure": {"cell": {"a": 5.654, "b": 5.72, "c": 9.793, "beta": 125.35}, "sites": [["Na", "2a", 0, 0, 0], ["Ag", "4e", 0.2376, 0.0395, 0.7487], ["Ga", "2d", 0.5, 0, 0.5], ["F", "4e", 0.1905, 0.1925, 0.4558], ["F", "4e", 0.2614, 0.7331, 0.4468], ["F", "4e", 0.3647, 0.0289, 0.2726]], "relaxed_in": "r²SCAN", "starting_structure": "a calculated one from the Alexandria database"}, "ground_state": {"method": "r²SCAN", "program": "dft", "energy_above_hull_meV_per_atom": 0, "magnetic_order": "none"}, "notes_on_the_results": {"notes": ["Every transition is moved up by 1.56 eV, which makes the least direct gap 4.21 eV, as in HSE06. The band gap in HSE06 is 4.11 eV, and without phonons nothing is absorbed between the two.", "The transition across r²SCAN's least direct gap, at Γ, is forbidden or nearly so: its Kane energy 2|p|²/m is under 0.01 eV. The first transition at that point whose mean Kane energy is 1 eV or more lies 2.74 eV higher.", "Direct absorption that is under 1 per μm, but can still matter in a thick piece, begins at the least direct gap of 4.21 eV.", "Some polarisation reaches 1 per μm at 4.78 eV, and at 4.88 eV all of them do, a spread of 0.11 eV. The first polarisation lies at 3° from a and the last perpendicular to the ab plane, 86° apart.", "Spin–orbit coupling, which is left out, narrows the least direct gap by 0.15 eV, and may move the onsets by as much."]}, "run_times": {"this_property": ["HSE06 single point with band energies (20 atoms, 36 k-points, bands at 7 k-points): 60 s on 16 vCPUs (Intel Xeon).", "r²SCAN single point with independent-particle optics (20 atoms, 72 k-points, 36-point k-mesh for the optics, 160 bands, k·p interpolation between the k-points): 93 s on 4 vCPUs (Intel Xeon).", "r²SCAN single point with independent-particle optics (20 atoms, 72 k-points, 1 k-point for the optics, 31 empty bands): 41 s on 4 vCPUs (Intel Xeon).", "Together these used 25 vCPU-minutes."]}}